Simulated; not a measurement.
{"formula": "Sc5MnPt6", "space_group": "Immm", "property": "electric field gradients and quadrupole couplings", "method": {"name": "r²SCAN", "program": "dft", "known_error": "These runs use the DFT code's usual PAW data, as the ground state did."}, "notes": ["The gradients are for atoms at rest. Vzz is the tensor's principal value of largest size. A coupling is the size of eQVzz/h, for the isotope's tabulated quadrupole moment Q (Stone, IAEA, INDC(NDS)-0833, 2021). A site's number counts its element's sites in the structure's order.", "Spin–orbit coupling is left out, which can move the gradients at and beside Pt. In our tests it moved some heavy elements' by next to nothing, and Bi's in Bi₂Se₃ by over half.", "The gradients are those of the magnetic state, whose order, uneven filling of the orbitals or slight distortion can give a site a gradient or an asymmetry that the structure's symmetry forbids. Where it makes a site's atoms differ, the largest is given. An NQR line leaves out the hyperfine field of that order, which would split it.", "The remaining notes are on the crystal's structure and ground state.", "r²SCAN can give a metal moments that are too large, or that the real one lacks, and can choose the wrong order."], "caution": "Some of these results are doubtful; see the notes after them.", "structure": {"cell": {"a": 4.602, "b": 6.539, "c": 13.788}, "sites": [["Sc", "2a", 0, 0, 0], ["Sc", "4i", 0, 0, 0.3395], ["Sc", "4j", 0.5, 0, 0.1679], ["Mn", "2d", 0.5, 0, 0.5], ["Pt", "4h", 0, 0.2571, 0.5], ["Pt", "8l", 0, 0.2486, 0.1684]], "relaxed_in": "r²SCAN", "starting_structure": "a calculated one from the Alexandria database"}, "values": {"sites": {"Sc1": {"Vzz_1e21_V_per_m2": -1.24, "asymmetry": 0.53, "isotope": "45Sc", "quadrupole_coupling_size_MHz": 6.58, "highest_NQR_line_MHz": 1.37}, "Sc2": {"Vzz_1e21_V_per_m2": 0.35, "asymmetry": 0.21, "isotope": "45Sc", "quadrupole_coupling_size_MHz": 1.84, "highest_NQR_line_MHz": 0.393}, "Sc3": {"Vzz_1e21_V_per_m2": 0.12, "asymmetry": 0.02, "isotope": "45Sc", "quadrupole_coupling_size_MHz": 0.622, "highest_NQR_line_MHz": 0.133}, "Mn": {"Vzz_1e21_V_per_m2": 0.23, "asymmetry": 0.82, "isotope": "55Mn", "quadrupole_coupling_size_MHz": 1.85, "highest_NQR_line_MHz": 0.503}, "Pt1": {"Vzz_1e21_V_per_m2": 7.74, "asymmetry": 0.68, "Vzz_axis": "along c"}, "Pt2": {"Vzz_1e21_V_per_m2": -6.11, "asymmetry": 0.3, "Vzz_axis": "along its bonds to Mn and Sc"}}}, "ground_state": {"method": "r²SCAN", "program": "dft", "energy_above_hull_meV_per_atom": 28, "magnetic_order": "antiferromagnetic"}, "notes_on_the_results": {"notes": ["By Löwdin's projections in the DFT code, Pt1's d orbitals hold 9.08 electrons, and dxy + dx²−y² − (dxz + dyz)/2 − dz² is +0.03, with z along the axis of Vzz; Pt2's d orbitals hold 9.06 electrons, and dxy + dx²−y² − (dxz + dyz)/2 − dz² is −0.02, with z along the axis of Vzz. These counts move charge from anions to cations, so they compare only between sites with like neighbours, and to about 0.03 electron. A positive imbalance makes Vzz more positive, but uneven p orbitals, which aren't counted, often outweigh it.", "The gradient at Pt1 and Pt2 is what is left of large parts that cancel.", "At Sc1, Sc2, Sc3 and Mn, a coarser mesh of k-points may change the gradient by up to a quarter, or by 0.04 × 10²¹ V/m² where it is small.", "We haven't compared a gradient at Pt1 and Pt2 with measurement, so the known error doesn't cover it.", "Where the asymmetry is near 1, Vzz's sign and axis say little."]}, "run_times": {"this_property": ["r²SCAN single point with electric field gradients (24 atoms, 480 k-points, spin-polarised): 7.6 min on 16 vCPUs (Intel Xeon).", "r²SCAN single point with electric field gradients on a coarser k-mesh as a check (24 atoms, 240 k-points, spin-polarised): 4.9 min on 16 vCPUs (Intel Xeon).", "r²SCAN single point (24 atoms, 240 k-points, spin-polarised): 84 s on 16 vCPUs (AMD EPYC).", "Together these used 3.7 vCPU-hours."]}}